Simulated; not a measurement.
{"formula": "Ag7AsS6", "space_group": "P2_13", "property": "orbital make-up of the electronic states", "method": {"name": "r²SCAN, with Löwdin's projections of the states", "program": "our DFT code", "known_error": "In our tests on 61 crystals, our DFT code and VASP agreed within 0.05 eV on a centre and 1 point on a share nine times in ten, but another choice of orbitals often changes a share by 10 to 60% of itself, and typically moves a centre by 0.1 eV, or by 0.3 for an early metal's d and 0.7 for a metal's p."}, "notes": ["Our DFT code projects the states on free atoms' orbitals, made orthogonal by Löwdin's method, and our own script averages over energy, so counts and shares are approximate.", "A shell's centre is the mean energy of the middle 80% of its filled states, over all its element's atoms, and its marks are the means around their 10% and 90% points. Its count includes its share of the bonds, so a formally empty shell has one too.", "Energies are from the valence-band top, and states are counted down to −12 eV, or −17 for As 4s, As 4p and S 3p. A shell may have gaps between its marks, so its centre is a mean and needn't be a level. Weight in a distant band can pull a mark far out, and the centre too.", "The shares of the highest filled and the lowest empty state are means over any states that are degenerate with them. Those within 0.3 eV can differ, since a flatter band nearby can outweigh that state.", "The rest of the states lies in shells that aren't named, such as most elements' outer s, or in no orbital, as between the atoms. Most metals' empty p shells aren't projected on, so their neighbours' counts and shares take in part of that weight.", "The remaining notes are on the crystal's structure and ground state.", "r²SCAN puts Cu's and Ag's filled d levels too high, so such a compound's gap is typically 0.6 to 1.1 eV too narrow, and can close."], "structure": {"cell": {"a": 10.51}, "sites": [["Ag", "4a", 0.349, 0.349, 0.349], ["Ag", "12b", 0.0126, 0.2792, 0.0097], ["Ag", "12b", 0.0742, 0.8998, 0.7353], ["As", "4a", 0.7482, 0.7482, 0.7482], ["S", "4a", 0.217, 0.217, 0.217], ["S", "4a", 0.4819, 0.4819, 0.4819], ["S", "4a", 0.8691, 0.8691, 0.8691], ["S", "12b", 0.1294, 0.1219, 0.8631]], "relaxed_in": "r²SCAN", "starting_structure": "a measured one from the Crystallography Open Database"}, "values": {"filled_shells": {"Ag 4d": {"electrons_per_atom": 9.8, "centre_eV": -3.25, "lower_mark_eV": -4.6, "upper_mark_eV": -1.6}, "As 4s": {"electrons_per_atom": 1.4, "centre_eV": -13.45, "lower_mark_eV": -16.1, "upper_mark_eV": -8.7}, "As 4p": {"electrons_per_atom": 2.7, "centre_eV": null, "lower_mark_eV": null, "upper_mark_eV": -3.2}, "S 3p": {"electrons_per_atom": 4.8, "centre_eV": -3.09, "lower_mark_eV": -5.7, "upper_mark_eV": -0.4}}, "shares_within_0.3_eV_of_the_valence_band_top_percent": {"S 3p": 60, "Ag 4d": 34, "the rest": 6}, "shares_within_0.3_eV_of_the_conduction_band_bottom_percent": {"S 3p": 52, "As 4s": 21, "Ag 4d": 8, "As 4p": 1, "the rest": 19}, "shares_of_the_highest_filled_state_percent": {"S 3p": 65, "Ag 4d": 32, "the rest": 3}, "shares_of_the_lowest_empty_state_percent": {"S 3p": 42, "As 4s": 18, "Ag 4d": 9, "the rest": 31}}, "ground_state": {"method": "r²SCAN", "program": "our DFT code", "energy_above_hull_meV_per_atom": 0, "magnetic_order": "none"}, "notes_on_the_results": {"notes": ["Part of As 4p lies far down, among the s bands, which pull its lower mark down to −13.5 eV, and can pull its centre too, which comes out at −7.46 eV, so neither is given as a value."]}, "run_times": {"this_property": ["Our DFT code, r²SCAN single point with density of states (56 atoms, 3×3×3 k-mesh, 6×6×6 k-mesh for the density of states): 6.5 min on 16 vCPUs (AMD EPYC)."]}}